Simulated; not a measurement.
{"reaction": "[GaH2(SMe)]2 → 2 GaH2(SMe)", "what": "Splitting the dimer of dihydrido(methanethiolato)gallium, in the gas", "ligands": {"SMe": "methanethiolato"}, "about": "Each species is calculated as one uncharged molecule in vacuum, in its lowest form found, whatever its form in a real solid, liquid or vapour. Molecules are chosen to fill series, and some have never been made.", "series": ["Splitting the dimer of MH2(SMe), in the gas", "Splitting the dimer of Ga(SMe)Z2, in the gas", "Splitting the dimer of GaH2Z, in the gas"], "method": {"program": "The DFT code, in Gaussian basis sets, with all electrons and scalar relativity (X2C).", "structures": "Shapes, conformers and spins were searched with the learned potential OrbMol-v2. The lowest few of each spin were then relaxed in PBE0-D3(BJ), which also gave the harmonic vibrations. That used x2c-TZVPPall on C and H, and the energies' basis on other atoms.", "energies": "Single points on those structures, each with a search for lower electronic states, in x2c-TZVPPall (quadruple zeta from K on) with added diffuse functions, and with no counterpoise correction. Open shells are unrestricted, and so is a singlet where that lowers it. Each species has the spin that is lowest in ωB97M-V, which is the main method. ωB97M(2) is a double hybrid.", "CCSD(T)": "On restricted Hartree–Fock orbitals, in x2c-TZVPPall, plus MP2's change on going to x2c-QZVPPall with added diffuse functions. Hf to Hg instead have cc-pwCVTZ-PP and cc-pwCVQZ-PP, with core potentials. The valence is correlated, with any shells just under it, and the rest is frozen. It isn't extrapolated to a complete basis.", "thermal_terms": "An ideal gas at 1 bar, of rigid rotors with PBE0-D3(BJ)'s unscaled harmonic vibrations. The entropy of modes under about 100 cm⁻¹ is damped by Grimme's formula. Only one conformer counts, so entropies and free energies of floppy molecules are rough. All the methods share these terms, and the spin–orbit shift.", "charges_and_bond_orders": "Intrinsic charges and spin populations come from the DFT code's own form of intrinsic atomic orbitals, and bond orders are Wiberg–Mayer indices in similar orbitals.", "spin_orbit_coupling": "Only degenerate radicals' first-order lowering is counted, from their PBE0 orbitals, or for a free atom from the DFT code's built-in PBE atom."}, "check_against_measurements": "This reaction counts as unchecked, as the check had too few cases like it. On 20 measured enthalpies of splitting dimers (halides of Li, Na, K, Al, Ga, In, Sn and Fe, and Al2Me6), ωB97M-V is off by a mean of 5 kJ/mol (3.1%), and passes the marks that were set beforehand.", "check_of_the_search": "Of 139 random reactions that were searched again, with 2.5 times the effort and other random starts, 0 of 263 species and 2 of 32 saddles came out over 4 kJ/mol lower. The largest fall in a barrier was 41 kJ/mol (13%). The reaction enthalpies moved by a mean of 0.1 kJ/mol (0.04%). That leaves out 1 whose repeat hadn't ended.", "products_less_reactants": {"enthalpy_at_298_K_kJ_per_mol": {"ωB97M-V": 142.2, "PBE0-D3(BJ)": 151.6, "r²SCAN-D4": 149.7, "ωB97M(2)": 146.5, "CCSD(T)": 146.4}, "agreement": "The 5 values agree on its sign. They span 9 kJ/mol, or 7% of ωB97M-V's.", "its_parts_kJ_per_mol": {"ωB97M-V electronic energy": 149.1, "spin–orbit shift": 0.0, "PBE0-D3(BJ) zero-point energy": -7.4, "heating to 298 K": 0.5}, "PBE0-D3(BJ)_entropy_at_298_K_J_per_mol_K": 187, "ωB97M-V_Gibbs_energy_at_1_bar_kJ_per_mol": {"298 K": 86, "500 K": 48, "700 K": 11}, "D3(BJ)_dispersion's_part_of_PBE0's_value_kJ_per_mol": 19.7}, "ceilings_on_the_rate": {"method": "A rough ceiling, as no path was searched: the equilibrium constant, times the rate at which the two products would rejoin if every collision of hard spheres 5 Å across did so, and at most kT/h. A barrier to rejoining, a change of spin or the need to line up makes the real rate lower, perhaps by powers of ten. It's the forward rate alone, in the high-pressure limit, so a small molecule at a reactor's pressure can be far slower, and a surface far faster. The rates aren't checked against measurements, and an error of 10 kJ/mol changes one 8-fold at 300 °C. The methods share their entropies, whose error can be tenfold too, and isn't in the spread.", "200 °C": {"log10_of_the_rate_per_s": {"ωB97M-V": 3.5, "PBE0-D3(BJ)": 2.5, "r²SCAN-D4": 2.7, "ωB97M(2)": 3.1, "CCSD(T)": 3.1}, "spread_across_methods_in_powers_of_ten": 1.0, "in_ωB97M-V": {"set_by": "the products' parting", "ΔH_kJ_per_mol": 140, "log10_of_the_prefactor_of_exp(−ΔH/RT)_per_s": 19.0}}, "300 °C": {"log10_of_the_rate_per_s": {"ωB97M-V": 6.2, "PBE0-D3(BJ)": 5.4, "r²SCAN-D4": 5.5, "ωB97M(2)": 5.8, "CCSD(T)": 5.8}, "spread_across_methods_in_powers_of_ten": 0.9, "in_ωB97M-V": {"set_by": "the products' parting", "ΔH_kJ_per_mol": 138, "log10_of_the_prefactor_of_exp(−ΔH/RT)_per_s": 18.8}}, "400 °C": {"log10_of_the_rate_per_s": {"ωB97M-V": 8.1, "PBE0-D3(BJ)": 7.4, "r²SCAN-D4": 7.5, "ωB97M(2)": 7.8, "CCSD(T)": 7.8}, "spread_across_methods_in_powers_of_ten": 0.7, "in_ωB97M-V": {"set_by": "the products' parting", "ΔH_kJ_per_mol": 137, "log10_of_the_prefactor_of_exp(−ΔH/RT)_per_s": 18.7}}}, "species": [{"species": "[GaH2(SMe)]2", "name": "dihydrido(methanethiolato)gallium dimer", "formula": "C2H10Ga2S2", "spin": "singlet", "starts_relaxed": {"by the learned potential": 64, "by DFT, until clearly higher": 4}, "in_PBE0-D3(BJ)": {"bonds_to_the_centre": [{"ligand": "H", "count": 4, "distances_Å": {"Ga–H": 1.549}, "bond_order": 0.94, "relaxed_force_constant_N_per_m": 229, "ligand's_intrinsic_charge_e": -0.14}, {"ligand": "SMe", "count": 2, "binds": "bridging", "distances_Å": {"Ga–S": [2.38, 2.38]}, "sum_of_those_bonds'_orders": 1.34, "ligand's_intrinsic_charge_e": -0.05}], "angles_degrees": {"H–Ga–H": [128], "H–Ga–S": [105, 109], "S–Ga–S": [95]}, "distance_between_the_centres_Å": 3.223, "bond_order_between_the_centres": 0.05, "centre's_charge_e": {"intrinsic": 0.33, "Bader": 1.21}, "dipole_moment_D": 0.04, "highest_filled_level_eV": -7.39, "orbital_gap_eV": 6.84, "zero_point_energy_kJ_per_mol": 283.6, "entropy_at_298_K_J_per_mol_K": 449, "strongest_harmonic_infrared_bands_[cm⁻¹,km/mol]": [[292, 112], [680, 322], [710, 320], [1979, 229], [1996, 371]], "atoms_Å": "Ga 0.000 0.000 0.000; H -0.513 -0.144 -1.455; H -0.663 0.750 1.183; C 2.339 1.678 1.519; S 2.255 0.758 -0.044; H 3.386 1.827 1.774; H 1.841 1.136 2.320; H 1.857 2.643 1.376; Ga 2.799 -1.437 0.698; H 3.275 -1.270 2.163; H 3.495 -2.200 -0.458; C 0.488 -3.091 -0.883; S 0.548 -2.206 0.701; H -0.555 -3.252 -1.146; H 0.979 -2.522 -1.669; H 0.987 -4.050 -0.760"}}, {"species": "GaH2(SMe)", "name": "dihydrido(methanethiolato)gallium", "formula": "CH5GaS", "spin": "singlet", "starts_relaxed": {"by the learned potential": 24, "by DFT, until clearly higher": 3}, "in_PBE0-D3(BJ)": {"bonds_to_the_centre": [{"ligand": "H", "count": 2, "distances_Å": {"Ga–H": 1.544}, "bond_order": 0.95, "relaxed_force_constant_N_per_m": 236, "ligand's_intrinsic_charge_e": -0.14}, {"ligand": "SMe", "count": 1, "distances_Å": {"Ga–S": 2.175}, "bond_order": 1.21, "relaxed_force_constant_N_per_m": 225, "ligand's_intrinsic_charge_e": -0.16}], "angles_degrees": {"H–Ga–H": [127], "H–Ga–S": [116, 117]}, "centre's_charge_e": {"intrinsic": 0.46, "Bader": 1.18}, "dipole_moment_D": 1.42, "highest_filled_level_eV": -7.12, "orbital_gap_eV": 5.74, "zero_point_energy_kJ_per_mol": 138.1, "entropy_at_298_K_J_per_mol_K": 318, "strongest_harmonic_infrared_bands_[cm⁻¹,km/mol]": [[591, 63], [715, 101], [739, 62], [1990, 118], [2022, 173]], "atoms_Å": "Ga 0.000 0.000 0.000; H -1.107 -1.015 -0.358; H -0.115 1.545 0.028; C 2.941 0.652 0.871; S 1.942 -0.827 0.523; H 3.303 0.601 1.896; H 2.359 1.563 0.741; H 3.792 0.670 0.191"}}], "notes_on_the_results": {"remarks": ["The dimer is bridged by 2 SMe."]}, "run_times": ["search over shapes, conformers and spins, with the learned potential OrbMol-v2, 2 runs (8 to 16 atoms): 32 to 166 s each on 4 vCPUs (AMD EPYC).", "PBE0-D3(BJ) relaxations and vibrations, in the DFT code (16 atoms): 383 s on 8 vCPUs (AMD EPYC).", "single points in four functionals, with PBE0's charges and bond orders, in the DFT code (16 atoms): 131 s on 8 vCPUs (AMD EPYC).", "PBE0-D3(BJ) relaxations and vibrations, in the DFT code (8 atoms): 151 s on 4 vCPUs (AMD EPYC).", "single points in four functionals, with PBE0's charges and bond orders, in the DFT code (8 atoms): 65 s on 4 vCPUs (AMD EPYC).", "CCSD(T) in a triple-zeta basis, and MP2 in a quadruple-zeta one, in the DFT code (16 atoms): 286 s on 16 vCPUs (AMD EPYC).", "CCSD(T) in a triple-zeta basis, and MP2 in a quadruple-zeta one, in the DFT code (8 atoms): 20 s on 8 vCPUs (AMD EPYC)."]}